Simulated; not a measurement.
{"series": "Ions by the loss of Cl from SiHClX, in the gas", "what_changes": "the ligand X", "about": "These values are gathered from the members' own records, and the series may have further members that aren't given here. A pair of members is compared in the methods that have both. The methods disagree on it if two put it in opposite orders, each by more than any stated margin, and it's otherwise too close to tell if one is within that margin. Signs are counted likewise. A percentage is null where the mean size is within the margin. Agreement between methods doesn't show that they're right.", "quantities": [{"quantity": "the threshold at 0 K of dissociative attachment, with the electron on what is lost, in eV", "methods_and_checks": ["A threshold is the least energy that an electron has to bring for the parts at rest, with no barrier or resonance calculated, and a negative one means that the step gives out energy. Single points in PySCF, in a triple-zeta basis with diffuse functions (quadruple zeta for CCSD(T)), on ωB97X-D3(BJ) structures, with a shared spin–orbit shift and, unless the value is vertical, zero-point energy. A member may never have been made. Each ion has the lowest form that any start reached. Other isomers weren't searched for, and may lie lower. Thresholds of attachment aren't checked against measurements."], "members": [{"member": "e⁻ + SiHMeCl → SiHMe + Cl⁻ (X = Me)", "ωB97M-V": 0.08, "PBE0-D3(BJ)": 0.42, "r²SCAN-D4": 0.52, "B2GP-PLYP-D3(BJ)": 0.27, "CCSD(T)": 0.17}, {"member": "e⁻ + SiHFCl → SiHF + Cl⁻ (X = F)", "ωB97M-V": -0.32, "PBE0-D3(BJ)": 0.05, "r²SCAN-D4": 0.18, "B2GP-PLYP-D3(BJ)": -0.11, "CCSD(T)": -0.2}, {"member": "e⁻ + SiHClBr → SiHBr + Cl⁻ (X = Br)", "ωB97M-V": -0.35, "PBE0-D3(BJ)": -0.02, "r²SCAN-D4": 0.08, "B2GP-PLYP-D3(BJ)": -0.16, "CCSD(T)": -0.26}, {"member": "e⁻ + SiHClI → SiHI + Cl⁻ (X = I)", "ωB97M-V": -0.35, "PBE0-D3(BJ)": -0.04, "r²SCAN-D4": 0.05, "B2GP-PLYP-D3(BJ)": -0.18, "CCSD(T)": -0.28}], "agreement": {"margin": 0.05, "all methods": {"on_each_member's_sign": {"agree": 1, "disagree": 2, "too_close_to_tell": 1}, "on_each_pair's_order": {"agree": 3, "disagree": 0, "too_close_to_tell": 3}}, "PBE0-D3(BJ) against ωB97M-V": {"on_each_member's_sign": {"agree": 1, "disagree": 0, "too_close_to_tell": 3}, "on_each_pair's_order": {"agree": 3, "disagree": 0, "too_close_to_tell": 3}, "mean_difference": 0.337, "mean_absolute_difference_as_percent_of_the_mean_size": 122.7, "mean_absolute_difference_in_changes_between_members_as_percent_of_their_mean_size": 14.4}, "r²SCAN-D4 against ωB97M-V": {"on_each_member's_sign": {"agree": 1, "disagree": 2, "too_close_to_tell": 1}, "on_each_pair's_order": {"agree": 3, "disagree": 0, "too_close_to_tell": 3}, "mean_difference": 0.443, "mean_absolute_difference_as_percent_of_the_mean_size": 160.9, "mean_absolute_difference_in_changes_between_members_as_percent_of_their_mean_size": 23.5}, "B2GP-PLYP-D3(BJ) against ωB97M-V": {"on_each_member's_sign": {"agree": 4, "disagree": 0}, "on_each_pair's_order": {"agree": 3, "disagree": 0, "too_close_to_tell": 3}, "mean_difference": 0.19, "mean_absolute_difference_as_percent_of_the_mean_size": 69.1, "mean_absolute_difference_in_changes_between_members_as_percent_of_their_mean_size": 9.1}, "CCSD(T) against ωB97M-V": {"on_each_member's_sign": {"agree": 4, "disagree": 0}, "on_each_pair's_order": {"agree": 3, "disagree": 0, "too_close_to_tell": 3}, "mean_difference": 0.0925, "mean_absolute_difference_as_percent_of_the_mean_size": 33.6, "mean_absolute_difference_in_changes_between_members_as_percent_of_their_mean_size": 11.4}}}, {"quantity": "the threshold at 0 K of dissociative ionisation, in eV", "methods_and_checks": ["A threshold is the least energy that an electron has to bring for the parts at rest, with no barrier or resonance calculated, and a negative one means that the step gives out energy. Single points in PySCF, in a triple-zeta basis with diffuse functions (quadruple zeta for CCSD(T)), on ωB97X-D3(BJ) structures, with a shared spin–orbit shift and, unless the value is vertical, zero-point energy. A member may never have been made. Each ion has the lowest form that any start reached. Other isomers weren't searched for, and may lie lower. The check that follows covers only the members that are marked as within it. On 16 measured thresholds of dissociative ionisation (of halomethanes, three hydrides and three carbonyls), ωB97M-V is off by a mean of 0.25 eV (2.1%), which passes the limit of 3% that was set beforehand, as do its trends."], "members": [{"member": "e⁻ + SiHMeCl → SiHMe⁺ + Cl + 2 e⁻ (X = Me)", "ωB97M-V": 11.97, "PBE0-D3(BJ)": 12.1, "r²SCAN-D4": 12.17, "B2GP-PLYP-D3(BJ)": 11.97, "CCSD(T)": 12.07}, {"member": "e⁻ + SiHFCl → SiHF⁺ + Cl + 2 e⁻ (X = F)", "ωB97M-V": 12.71, "PBE0-D3(BJ)": 12.89, "r²SCAN-D4": 12.96, "B2GP-PLYP-D3(BJ)": 12.72, "CCSD(T)": 12.81}, {"member": "e⁻ + SiHClBr → SiHBr⁺ + Cl + 2 e⁻ (X = Br)", "ωB97M-V": 12.24, "PBE0-D3(BJ)": 12.37, "r²SCAN-D4": 12.41, "B2GP-PLYP-D3(BJ)": 12.22, "CCSD(T)": 12.3}, {"member": "e⁻ + SiHClI → SiHI⁺ + Cl + 2 e⁻ (X = I)", "ωB97M-V": 12.04, "PBE0-D3(BJ)": 12.12, "r²SCAN-D4": 12.16, "B2GP-PLYP-D3(BJ)": 11.97, "CCSD(T)": 12.02}], "agreement": {"margin": 0.05, "all methods": {"on_each_member's_sign": {"agree": 4, "disagree": 0}, "on_each_pair's_order": {"agree": 5, "disagree": 0, "too_close_to_tell": 1}}, "PBE0-D3(BJ) against ωB97M-V": {"on_each_member's_sign": {"agree": 4, "disagree": 0}, "on_each_pair's_order": {"agree": 5, "disagree": 0, "too_close_to_tell": 1}, "mean_difference": 0.13, "mean_absolute_difference_as_percent_of_the_mean_size": 1.1, "mean_absolute_difference_in_changes_between_members_as_percent_of_their_mean_size": 12.4}, "r²SCAN-D4 against ωB97M-V": {"on_each_member's_sign": {"agree": 4, "disagree": 0}, "on_each_pair's_order": {"agree": 5, "disagree": 0, "too_close_to_tell": 1}, "mean_difference": 0.185, "mean_absolute_difference_as_percent_of_the_mean_size": 1.5, "mean_absolute_difference_in_changes_between_members_as_percent_of_their_mean_size": 17.4}, "B2GP-PLYP-D3(BJ) against ωB97M-V": {"on_each_member's_sign": {"agree": 4, "disagree": 0}, "on_each_pair's_order": {"agree": 5, "disagree": 0, "too_close_to_tell": 1}, "mean_difference": -0.02, "mean_absolute_difference_as_percent_of_the_mean_size": 0.2, "mean_absolute_difference_in_changes_between_members_as_percent_of_their_mean_size": 10.7}, "CCSD(T) against ωB97M-V": {"on_each_member's_sign": {"agree": 4, "disagree": 0}, "on_each_pair's_order": {"agree": 5, "disagree": 0, "too_close_to_tell": 1}, "mean_difference": 0.06, "mean_absolute_difference_as_percent_of_the_mean_size": 0.6, "mean_absolute_difference_in_changes_between_members_as_percent_of_their_mean_size": 16.5}}}, {"quantity": "the threshold at 0 K of dissociative attachment, with the electron on what remains, in eV", "methods_and_checks": ["A threshold is the least energy that an electron has to bring for the parts at rest, with no barrier or resonance calculated, and a negative one means that the step gives out energy. Single points in PySCF, in a triple-zeta basis with diffuse functions (quadruple zeta for CCSD(T)), on ωB97X-D3(BJ) structures, with a shared spin–orbit shift and, unless the value is vertical, zero-point energy. A member may never have been made. Each ion has the lowest form that any start reached. Other isomers weren't searched for, and may lie lower. Thresholds of attachment aren't checked against measurements."], "members": [{"member": "e⁻ + SiHMeCl → SiHMe⁻ + Cl (X = Me)", "ωB97M-V": 3.06, "PBE0-D3(BJ)": 3.1, "r²SCAN-D4": 3.13, "B2GP-PLYP-D3(BJ)": 3.11, "CCSD(T)": 2.98}, {"member": "e⁻ + SiHFCl → SiHF⁻ + Cl (X = F)", "ωB97M-V": 2.65, "PBE0-D3(BJ)": 2.69, "r²SCAN-D4": 2.78, "B2GP-PLYP-D3(BJ)": 2.72, "CCSD(T)": 2.64}, {"member": "e⁻ + SiHClBr → SiHBr⁻ + Cl (X = Br)", "ωB97M-V": 2.04, "PBE0-D3(BJ)": 2.08, "r²SCAN-D4": 2.15, "B2GP-PLYP-D3(BJ)": 2.08, "CCSD(T)": 1.97}, {"member": "e⁻ + SiHClI → SiHI⁻ + Cl (X = I)", "ωB97M-V": 1.83, "PBE0-D3(BJ)": 1.88, "r²SCAN-D4": 1.94, "B2GP-PLYP-D3(BJ)": 1.89, "CCSD(T)": 1.77}], "agreement": {"margin": 0.05, "all methods": {"on_each_member's_sign": {"agree": 4, "disagree": 0}, "on_each_pair's_order": {"agree": 6, "disagree": 0}}, "PBE0-D3(BJ) against ωB97M-V": {"on_each_member's_sign": {"agree": 4, "disagree": 0}, "on_each_pair's_order": {"agree": 6, "disagree": 0}, "mean_difference": 0.0425, "mean_absolute_difference_as_percent_of_the_mean_size": 1.8, "mean_absolute_difference_in_changes_between_members_as_percent_of_their_mean_size": 0.7}, "r²SCAN-D4 against ωB97M-V": {"on_each_member's_sign": {"agree": 4, "disagree": 0}, "on_each_pair's_order": {"agree": 6, "disagree": 0}, "mean_difference": 0.105, "mean_absolute_difference_as_percent_of_the_mean_size": 4.4, "mean_absolute_difference_in_changes_between_members_as_percent_of_their_mean_size": 4.2}, "B2GP-PLYP-D3(BJ) against ωB97M-V": {"on_each_member's_sign": {"agree": 4, "disagree": 0}, "on_each_pair's_order": {"agree": 6, "disagree": 0}, "mean_difference": 0.055, "mean_absolute_difference_as_percent_of_the_mean_size": 2.3, "mean_absolute_difference_in_changes_between_members_as_percent_of_their_mean_size": 2.3}, "CCSD(T) against ωB97M-V": {"on_each_member's_sign": {"agree": 4, "disagree": 0}, "on_each_pair's_order": {"agree": 6, "disagree": 0}, "mean_difference": -0.055, "mean_absolute_difference_as_percent_of_the_mean_size": 2.3, "mean_absolute_difference_in_changes_between_members_as_percent_of_their_mean_size": 5.1}}}]}